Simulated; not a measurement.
{"formula": "Tl3InPu2Te6", "space_group": "C2/m", "property": "magnetic ground state among collinear orders", "method": {"name": "r²SCAN+rVV10", "program": "dft", "known_error": "On compounds of Ce, Yb and the actinides in our tests, it told rightly whether a magnet has a net moment or is an antiferromagnet in 29 of 41, and gave moments to 30 of 43 that have no magnetic order."}, "notes": ["The moments are spins alone, and a site's is that within a sphere whose radius is about 0.4 of its atom's shortest bond.", "A label such as Te2 counts that element's sites, in the structure's order.", "The values with spin–orbit coupling rest on a further run, with no atom moved and the spins started along c. All the others leave it out. A small change in an actinide's spin doesn't show that the coupling matters little.", "A partly filled 5f shell has several states in r²SCAN, and a calculation can end in one that is up to 0.1 eV per atom above the lowest, with another gap and another ranking of the magnetic orders.", "The moments on plutonium are the spins alone, without the orbital moment, which opposes the spin and is usually as large or larger. The real moments on plutonium, and their order, may be quite different, or they may vanish. With five 5f electrons plutonium's real moment is about 1 μB at most, and with six it is zero, so a larger spin here doesn't mean a larger real moment.", "The ground state's band edges weren't searched for again with spin–orbit coupling, so its gap with that may be too wide. The ground state's two gaps alone don't show whether spin–orbit coupling has inverted the bands."], "caution": "Some of these results are doubtful; see the notes after them.", "structure": {"cell": {"a": 7.714, "b": 13.531, "c": 8.404, "beta": 108.59}, "sites": [["Tl", "2a", 0, 0, 0], ["Tl", "4g", 0, 0.3253, 0], ["In", "2d", 0, 0.5, 0.5], ["Pu", "4h", 0, 0.1641, 0.5], ["Te", "4i", 0.2508, 0, 0.7243], ["Te", "8j", 0.2297, 0.3401, 0.7119]], "relaxed_in": "r²SCAN+rVV10", "starting_structure": "a calculated one from the Alexandria database"}, "values": {"magnetic_order": "antiferromagnetic", "kind_of_order_is_decided_in_this_method": true, "net_moment_μB_per_formula_unit": 0.0, "site_moments_μB": {"Pu": [4.99, -4.99], "Te2": [0.06, -0.06]}, "with_spin_orbit": {"sizes_of_spin_moments_μB": {"Pu": 4.79}}, "without_it_on_the_same_k_points": {"sizes_of_spin_moments_μB": {"Pu": 4.99}}, "list_of_orders": [{"order": "the ground state's order (spins opposed in all of the Pu–Pu pairs at 4.43 Å, none at 4.50 Å and none at 8.38 Å)", "energy_meV_per_magnetic_atom": -2.9}, {"order": "spins opposed in all of the Pu–Pu pairs at 4.43 Å, none at 4.50 Å and all at 8.38 Å", "energy_meV_per_magnetic_atom": -2.8}, {"order": "spins opposed in none of the Pu–Pu pairs at 4.43 Å, none at 4.50 Å and all at 8.38 Å", "energy_meV_per_magnetic_atom": -2.3}, {"order": "spins opposed in all of the Pu–Pu pairs at 4.43 Å, half at 4.50 Å and half at 8.38 Å", "energy_meV_per_magnetic_atom": -0.8}, {"order": "parallel spins", "energy_meV_per_magnetic_atom": 0}]}, "ground_state": {"method": "r²SCAN+rVV10", "program": "dft", "energy_above_hull_meV_per_atom": 54}, "notes_on_the_results": {"notes": ["By their coarse meshes of k-points, the list's energies can be several meV off.", "Spins are opposed in all of the Pu–Pu pairs at 4.44 Å and in none at 4.50 Å. The spins form (010) layers 2.3 to 4.4 Å apart, two up and two down.", "This is the lowest state found from 11 collinear starts. The list's distances and energies, per Pu, are from rougher runs with fewer k-points, on the structure relaxed from parallel spins. With the two compared states relaxed and with the full k-points, this state lies 2.2 meV per Pu below parallel spins. The list leaves out further states, from −0.6 up. In the list, the state at 0 is a metal.", "In r²SCAN+rVV10, a gap as narrow as this crystal's is often half the real one, or less."]}}